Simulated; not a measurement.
{"formula": "BaMoCoP2", "space_group": "I-4m2", "property": "altermagnetism and spin splitting", "method": {"name": "r²SCAN", "program": "dft", "known_error": "Its classing of a given order agreed with a second analysis for all 137 antiferromagnets in our tests, so it is as sure as the calculated order and structure."}, "notes": ["In the calculated order, spins are opposed in all of the Co–Co pairs at 3.91 Å and in none at 5.53 Å. The real crystal's pattern can be another.", "The remaining notes are on the crystal's structure and ground state.", "r²SCAN puts the magnetic metals Cr, Fe and Co too low in energy beside many of their compounds, so one that has been made can seem unstable, most of all where that element is among its competing phases.", "r²SCAN can give a metal moments that are too large, or that the real one lacks, and can choose the wrong order."], "values": {"is_altermagnet": false, "largest_spin_moment_within_a_sphere_μB": 1.21}, "structure": {"cell": {"a": 3.914, "c": 12.977}, "sites": [["Ba", "2a", 0, 0, 0], ["Mo", "2c", 0, 0.5, 0.25], ["Co", "2d", 0, 0.5, 0.75], ["P", "4e", 0, 0, 0.3492]], "relaxed_in": "r²SCAN", "starting_structure": "a calculated one from the Alexandria database"}, "ground_state": {"method": "r²SCAN", "program": "dft", "energy_above_hull_meV_per_atom": 39, "magnetic_order": "antiferromagnetic"}, "notes_on_the_results": {"notes": ["It isn't an altermagnet, since a translation takes one spin's atoms to the other's, which makes the two spins' bands the same at every k-point. None of the orders that were searched is one."]}}